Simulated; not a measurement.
{"formula": "Co3Ge", "space_group": "Fm-3m", "property": "optical response and colour of a metal", "method": {"name": "r²SCAN", "program": "dft", "known_error": "In our tests on 21 metals, its reflectance near 633 nm missed the measured one by 4 percentage points in the median, but by 19 to 28 in copper, TiN and AuAl₂, and in an earlier test by 38 in VN."}, "notes": ["The spectrum is that of independent particles, without local fields or spin–orbit coupling. The free electrons' damping isn't calculated, but taken as 0.1 eV. The transitions between bands are smeared by 0.1 eV, and their lifetimes, which would smooth peaks and dips, are left out.", "A reflectance is a flat surface's at normal incidence, and the colour is that of its mirror reflection in daylight. They and ε are means over polarisations. The film is free-standing and has that mean ε, and the sunlight is AM1.5G. The sphere is far smaller than the wavelength, and a value for a range is a mean over photon energy. The dip is the lowest clear local minimum from 390 to 750 nm, and its place is only rough.", "These are the figures of the magnetic order that is given, and can change much with that order. The plasma energy and colour can be far off if the moments are false.", "The lowest plasmon is taken as the first energy at which ε₁ rises through zero with an ε₂ under 2, or under 5 if that zero is sharp. The strongest peak of energy loss can lie far higher. Over 8 eV ε₁ often grazes zero, so the plasmon can be many eV wide, and another zero could have counted. Its energy hasn't been tested against measurement.", "The remaining notes are on the crystal's structure and ground state.", "r²SCAN puts the magnetic metals Cr, Fe and Co too low in energy beside many of their compounds, so one that has been made can seem unstable, most of all where that element is among its competing phases.", "r²SCAN can give a metal moments that are too large, or that the real one lacks, and can choose the wrong order."], "caution": "The crystal's structure or ground state is in some doubt; see the notes after the results.", "values": {"unscreened_plasma_energy_of_free_electrons_eV": 6.41, "lowest_plasmon_eV": 17.97, "interband_onset_eV": null, "reflectance_percent": {"450 nm": 40, "550 nm": 66, "633 nm": 58, "650 nm": 56}, "permittivity_at_633_nm": {"ε1": 3.5, "ε2": 29}, "dip_in_reflectance": {"wavelength_nm": 460, "reflectance_percent": 40}, "interband_ε2": {"0.5 eV": 6.7, "0.75 eV": 7.7, "1 eV": 13, "1.25 eV": 6.4, "1.5 eV": 16, "2 eV": 30, "3 eV": 17, "5 eV": 7.6}, "colour_CIELAB": {"L*": 83, "a*": -8, "b*": 19, "C*": 20}, "sunlight_absorbed_by_an_opaque_piece_percent": 40, "daylight_through_a_10_nm_film_percent": 21, "absorption_of_a_small_sphere_in_water_um2_per_um3": {"400 to 700 nm": 15, "700 to 1350 nm": 6.9}, "mean_interband_ε2_from_800_to_2500_nm": 9.2}, "structure": {"cell": {"a": 5.652}, "sites": [["Co", "4a", 0, 0, 0], ["Co", "8c", 0.25, 0.25, 0.25], ["Ge", "4b", 0.5, 0.5, 0.5]], "relaxed_in": "r²SCAN", "starting_structure": "a calculated one from the Open Quantum Materials Database"}, "ground_state": {"method": "r²SCAN", "program": "dft", "energy_above_hull_meV_per_atom": 34, "magnetic_order": "ferromagnetic"}, "notes_on_the_results": {"notes": ["The mean ε₁ first rises through zero at 1.29 eV, but with an ε₂ of 9.3 that is too damped to count as a plasmon. The lowest zero that is sharp, or has little loss, is the plasmon at 17.97 eV.", "Up to 8 eV, the mean ε₂ of the transitions between bands has local peaks of 13 at 0.9 eV, 30 at 2.0 eV and 17 at 3.0 eV. It is already over 1 at 0.3 eV, the lowest energy that is looked at, so no onset is given. A clear window, in which it stays under 1 just above the plasmon, is looked for only where the plasmon lies under 5 eV.", "Between 0.5 and 5 eV, a small sphere of it in water absorbs with its most prominent peak at 1.24 eV, where its cross-section for each volume is 16 μm² per μm³ and ε is −4.2 + 8.4i. By 5 eV that cross-section has risen further, to 50. The sphere's plasmon needs ε₁ near −3.5 and a small ε₂.", "The remaining notes are on the crystal's structure and ground state.", "Learned potentials relaxed some other structures of this formula and put them higher, and DFT didn't calculate them, so one may still be lower."]}, "run_times": {"this_property": ["r²SCAN single point with independent-particle optics (4 atoms, 17×17×17 k-mesh, 67 bands, k·p interpolation between the k-points, spin-polarised): 78 s on 4 vCPUs (AMD EPYC)."]}}